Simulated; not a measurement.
{"formula": "Rb2MgSe2", "space_group": "Ibam", "property": "spin–orbit splittings at the band edges", "method": {"name": "r²SCAN with spin–orbit coupling", "program": "dft", "known_error": "In our tests on 11 semiconductors with no atom heavier than tellurium, r²SCAN's split-off energies were typically 5% under the measured ones (in Carrier and Wei, arXiv:cond-mat/0403409), while its gaps are usually too narrow, and its spin splittings have had only one test against measurement (Sakano et al., arXiv:1205.3005)."}, "notes": ["The bands, and so the gap, were made self-consistent with spin–orbit coupling, with no atom moved.", "The crystal has an inversion, which with time reversal keeps every level twofold, so no band's spins are split.", "Coordinates of k are in the reciprocal axes of the conventional cell.", "The remaining notes are on the crystal's structure and ground state.", "The gap in r²SCAN+rVV10 is typically 20 to 30% too narrow, by our tests."], "structure": {"cell": {"a": 7.317, "b": 13.668, "c": 6.628}, "sites": [["Rb", "8j", 0.1586, 0.3523, 0], ["Mg", "4a", 0, 0, 0.25], ["Se", "8j", 0.1913, 0.1027, 0]], "relaxed_in": "r²SCAN+rVV10", "starting_structure": "a calculated one, made by putting other elements into a structure from the Materials Project or the Crystallography Open Database and relaxing it with the learned potential PET-OMat"}, "values": {"r²SCAN_gap_without_the_coupling_eV": 2.89, "r²SCAN_gap_with_the_coupling_eV": 2.88, "valence_top_at": "zone-boundary point k = (0, 1, 0)", "conduction_bottom_at": "Γ", "valence_spin_splitting_meV": 0, "valence_spin_splitting_coefficient_α_eV_Å": 0, "conduction_spin_splitting_meV": 0, "conduction_spin_splitting_coefficient_α_eV_Å": 0}, "ground_state": {"method": "r²SCAN+rVV10", "program": "dft", "energy_above_hull_meV_per_atom": 0, "magnetic_order": "none"}, "notes_on_the_results": {"notes": ["Without the coupling, neither edge is a threefold level that lies clear of the other bands, so no split-off energy is given."]}, "run_times": {"this_property": ["r²SCAN single point, 2 runs (10 atoms): 8 s (32 k-points) and 15 s (135 k-points) on 4 vCPUs (Intel Xeon).", "r²SCAN single point with band energies, 3 runs (10 atoms, 32 k-points): from 10 s (bands at 11 k-points) to 21 s (bands at 61 k-points) on 4 vCPUs (Intel Xeon), summing to 45 s.", "r²SCAN+SOC single point with band energies (10 atoms, 32 k-points, with a search for the band edges over many further k-points): 22 s on 16 vCPUs (Intel Xeon).", "Together these used 10 vCPU-minutes."]}}